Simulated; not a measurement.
{"formula": "Cu2Sn3", "space_group": "R-3c", "property": "electric field gradients and quadrupole couplings", "method": {"name": "r²SCAN", "program": "dft", "known_error": "In our tests on 74 crystals, 83 quadrupole couplings of various elements lay typically 10% from the measured ones, and within 25% four times in five, though small ones can be far off."}, "notes": ["The gradients are for atoms at rest. Vzz is the tensor's principal value of largest size. A coupling is the size of eQVzz/h, for the isotope's tabulated quadrupole moment Q (Stone, IAEA, INDC(NDS)-0833, 2021).", "Spin–orbit coupling is left out, which can move the gradients at and beside Sn. In our tests it moved some heavy elements' by next to nothing, and Bi's in Bi₂Se₃ by over half.", "The remaining notes are on the crystal's structure and ground state.", "r²SCAN puts grey tin, the reference for Sn, about 0.1 eV per atom too far below white tin, the metal (against the real difference in Mehl et al., arXiv:2010.07168). So a metal's formation energy can be about 0.1 eV too high for each Sn atom, as our fit to measured intermetallics also finds, with a wide scatter. That changes its energy above the hull only where elemental Sn is a competing phase."], "caution": "Some of these results are doubtful; see the notes after them.", "structure": {"cell": {"a": 6.84, "c": 15.57}, "sites": [["Cu", "12c", 0, 0, 0.1698], ["Sn", "18e", 0.3508, 0, 0.25]], "relaxed_in": "r²SCAN", "starting_structure": "a calculated one from the Alexandria database"}, "values": {"sites": {"Cu": {"Vzz_1e21_V_per_m2": -2.24, "asymmetry": 0.0, "Vzz_axis": "along c (towards a neighbouring Cu)", "isotope": "63Cu", "quadrupole_coupling_size_MHz": 11.9, "highest_NQR_line_MHz": 5.95}, "Sn": {"Vzz_1e21_V_per_m2": 15.9, "asymmetry": 0.23}}}, "ground_state": {"method": "r²SCAN", "program": "dft", "energy_above_hull_meV_per_atom": 105, "magnetic_order": "none"}, "notes_on_the_results": {"notes": ["By Löwdin's projections, Cu's d orbitals hold 9.70 electrons, and dxy + dx²−y² − (dxz + dyz)/2 − dz² is −0.01, with z along the axis of Vzz. These counts move charge from anions to cations, so they compare only between sites with like neighbours, and to about 0.03 electron. A positive imbalance makes Vzz more positive, but uneven p orbitals, which aren't counted, often outweigh it.", "At Sn, a coarser mesh of k-points may change the gradient by up to a quarter, or by 0.04 × 10²¹ V/m² where it is small.", "The remaining notes are on the crystal's structure and ground state.", "Another structure of this formula, one from Alexandria in space group P6_3/mmc, lies 32 meV per atom below the crystal."]}, "run_times": {"this_property": ["r²SCAN single point with electric field gradients, 2 runs (10 atoms): 18 s (1,024 k-points) and 32 s (13×13×13 k-mesh) on 16 vCPUs (Intel Xeon).", "r²SCAN single point (10 atoms, 448 k-points): 58 s on 4 vCPUs (Intel Xeon).", "Together these used 17 vCPU-minutes."]}}